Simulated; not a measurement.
{"formula": "SnGeS3", "space_group": "P2_1/c", "property": "a calculation that gave no result", "of": {"calculation": "the vibrations' shifts with pressure"}, "method": {"name": "the vibrations' shifts with pressure, for the crystal as relaxed in r²SCAN+rVV10", "program": "dft"}, "notes": ["The remaining notes are on the crystal's structure and ground state.", "The gap in r²SCAN+rVV10 is typically 20 to 30% too narrow, by our tests."], "caution": "Some of these results are doubtful; see the notes after them.", "structure": {"cell": {"a": 7.312, "b": 10.14, "c": 6.849, "beta": 105.2}, "sites": [["Sn", "4e", 0.1234, 0.0802, 0.2743], ["Ge", "4e", 0.3177, 0.7093, 0.4966], ["S", "4e", 0.0529, 0.6769, 0.9196], ["S", "4e", 0.2225, 0.5054, 0.415], ["S", "4e", 0.4907, 0.2159, 0.6873]], "relaxed_in": "r²SCAN+rVV10", "starting_structure": "a measured one from the Crystallography Open Database"}, "ground_state": {"method": "r²SCAN+rVV10", "program": "dft", "energy_above_hull_meV_per_atom": 0, "magnetic_order": "none"}, "notes_on_the_results": {"notes": ["No shifts with pressure are given, since the cell's shape doesn't follow smoothly.", "The remaining notes are on the crystal's structure and ground state.", "Learned potentials relaxed some other structures of this formula and put them higher, and DFT didn't calculate them, so one may still be lower."]}, "run_times": {"this_calculation": ["r²SCAN+rVV10 relaxation in a fixed cell, 9 runs (20 atoms, 90 k-points): from 15 s (1 step) to 46 s (8 steps) on 16 vCPUs (AMD EPYC), summing to 5.4 min."]}}